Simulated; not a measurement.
{"property": "capture of carriers at a defect's level", "host": "wurtzite AlN", "formula": "AlN", "space_group": "P6_3mc", "defect": "O on a site of N", "symbol": "O_N", "level": "(0/-1)", "series": ["Capture at the levels of O_N in wurtzite AlN", "Capture at the (0/-1) level of O_N in wurtzite AlN, alone and with a neighbouring defect", "Capture at the (0/-1) level of defects on a site of N in wurtzite AlN", "Capture at the (0/-1) level of O on an anion's site, in several hosts"], "method": "Every value is calculated by DFT, and not measured, in our plane-wave PAW DFT code. Each is under its method's name: the screened hybrid HSE06; DD-r²SCAN, which is r²SCAN with a share of 1/ε∞ = 0.236 of unscreened exact exchange; the middle-range hybrid HISS; or plain r²SCAN, whose gap is too narrow. The cell has 160 sites, on r²SCAN's lattice, with one mean-value k-point and smooth cutoffs centred on 510 eV (HSE06 and HISS) and 540 eV (DD-r²SCAN and r²SCAN). Each charge's start came from a search of many sites, shapes and spins in r²SCAN and HSE06, on an earlier build. HSE06 relaxed those starts. To find two states that a downhill path joins, one charge's structure is then given the other charge and relaxed. Each method relaxed both states at those spins, and followed each along the line through the minima, with closed shells kept unpolarised. Lower electronic states were searched for at both minima's structures, and not at the other points. The points take a looser SCF tolerance than the default, which moved a test's energy by under 0.2 meV. Where the carrier leaves its orbital on the defect, the difference of the two curves is extended as a straight line. Levels have Kumagai and Oba's correction (Phys. Rev. B 89, 195205), and count from that method's own band edges. The ions beyond the cell are added, as a second vibration that a point charge displaces, to the relaxation energies, Huang–Rhys factors, light, barriers and cross-sections. Cross-sections follow Alkauskas, Yan and Van de Walle (Phys. Rev. B 90, 075202), on each method's anharmonic curves. All take HSE06's electron–phonon coupling with the bands within 26 meV of the edge, uncorrected for the cell's charge, and a point charge's Sommerfeld factor at HSE06's harmonic mean mass. That analysis is by our own code. There is no spin–orbit coupling, dispersion term, vibrational entropy or narrowing of the gap by vibrations.", "lab_check": {"result": "This kind missed most of the marks that were set before it was compared with measurements. Only its levels passed. The figures are HSE06's, mostly for Si, Ge and GaN, and no gate oxide or silicon nitride was checked.", "levels": "Passed in HSE06 and DD-r²SCAN, and missed in the other two. 55 of 57 were found, and missed by 0.13 eV on average (10% of the gap), and by up to 0.67. DD-r²SCAN's missed by 0.13, HISS's by 0.18 and r²SCAN's by 0.28. Differences within a host missed by 0.14 eV, which is 90% of their mean size, though those over 0.2 eV had the right sign in 93% of pairs. The only three in oxides (Ga₂O₃ and ZnO) were all about 0.4 eV too shallow (34 to 71% of their depth). HSE06's gaps of GaN and AlN are 8% too narrow, and the other hybrids' 5 to 16% too wide. Oxides' gaps may be further off.", "relaxation_energies": "Missed. 20 were too large by 0.17 eV on average (53% of the measured mean), as an offset and not a factor, and the other hybrids' were larger still. In GaN about 0.07 eV of that comes from how the measured ones are defined. Changes within a host were good to 28%, and those over 0.1 eV had the right sign in 96% of pairs. Ten phonon energies were 37% too low, largely as they leave out the ions beyond the cell.", "light": "Missed. All 16 energies were too low, by 0.45 eV on average (17%; DD-r²SCAN's missed by 12% and HISS's by 11%) and by up to 1.3 in ZnO, though changes over 0.2 eV within a host all had the right sign. Ten widths in GaN were within 11% on average, but their order was unreliable.", "cross_sections": "Missed badly. 30 of 44 got a value. The 16 that release under three times their relaxation energy were off by a median factor of 10, and by up to 10⁵. The other 14 were off by a median factor of about 6,000, and by up to 10¹⁰ or more, nearly all too low, as were all 7 at attractive centres.", "barriers": "Missed. The cross-sections' own had a value for only 11, which missed by 0.02 eV on average, or as much as their size. Of the 16 classical barriers on the curves, 8 were under 0.1 eV, and the rest were 0.12 to 2.3 eV. So a high barrier or a small cross-section here doesn't show that the real capture is slow."}, "known_error": "A random sample, of 69 levels of 25 defects, was repeated in HSE06 in a cell about twice as large, at one k-point. In gaps over 2 eV the levels moved by 0.3% of the gap on average, the relaxation energies by 1.5% of their mean and the barriers by 5% of theirs. In narrower gaps those were 1.3%, 7% and 27%, the last mostly in a few cases. Cross-sections typically moved under twofold, but at worst by over 10⁵ (in Ge). By the later, fuller set of those repeats, about one in nine distances between the minima, and one in seven Huang–Rhys factors, moved by 10% or more. Searching 26 crossings in all coordinates changed their barriers by about 20% of their mean, and lowered 5 by over 0.1 eV. In a small cell, VASP's HSE06 repeated 172 sums of the two relaxation energies to 0.3% of their mean in the wider gaps, and to 0.5% in the narrower. In one more it ended in another electronic state, and was 55% higher. A barrier that rests on an extended curve is rough. Searching 61 defects again, with three times the random moves, found a lower state at 7 of their 183 stable charges (4%).", "definitions": "Q is the mass-weighted distance along the straight line from the higher charge's minimum (x = 0) to the lower's (x = 1). A charge's relaxation energy is its energy at the other's structure above its own minimum. Its phonon energy is from the cell's curvature along Q about that minimum, and its Huang–Rhys factor counts the phonons in its relaxation. A barrier on the curves is the least classical energy at which the two states meet, with the carrier at its band's edge. Tunnelling or a crossing off the line can make a real activation energy far lower, and a repulsive centre's field adds to it. Marcus's is (released − λ)²/4λ, for the mean relaxation energy λ, where the two are within twofold. A capture is inverted if it releases more than the final charge's relaxation energy. Light's energies are vertical ones, between the level and that band's edge. They're given where they lie in the gap and both charges keep the carrier on the defect, and don't show that it glows. A width is at half height, for a Gaussian. It takes one vibration along the line for all those in the cell, and so is narrower than they would give wherever soft and stiff ones both take part. A cross-section is for direct capture by many phonons alone, into one final structure, and is the coefficient over √(3kT/m), with the density-of-states mass. It leaves out capture through excited or hydrogen-like states, other vibrations, Auger capture and light, so a real one can be far larger. The carrier is taken to be in its band, though many oxides trap holes by themselves. A host's atom between the sites, with an empty site beside it, has sometimes just swung aside by about 1 Å, with its bonds whole. A small v is a vacancy.", "notes_with_values_in_HSE06_unless_they_name_another_method": ["Some of these results are doubtful; see the notes after them."], "band_gap_eV": {"HSE06": 5.59, "DD-r²SCAN": 6.65, "HISS": 6.62, "r²SCAN": 4.91}, "level_above_valence_band_eV": {"HSE06": 4.95, "DD-r²SCAN": 5.62, "HISS": 5.58, "r²SCAN": 4.52}, "distance_between_the_minima_u½Å": {"HSE06": 3.9, "DD-r²SCAN": 3.93, "HISS": 3.88, "r²SCAN": 3.89}, "longest_move_of_an_atom_Å": {"HSE06": 0.76, "DD-r²SCAN": 0.76, "HISS": 0.76, "r²SCAN": 0.75}, "part_of_each_relaxation_energy_from_ions_beyond_the_cell_eV": 0.2, "states": [{"charge": 0, "net_spin_μB": 1, "structure_in_HSE06": "One O lies on a 4-fold site of N, with 4 Al at 1.85 to 2.03 Å.", "relaxation_energy_eV": {"HSE06": 1.5, "DD-r²SCAN": 1.56, "HISS": 1.59, "r²SCAN": 1.53}, "phonon_energy_meV": {"HSE06": 37, "DD-r²SCAN": 38, "HISS": 38, "r²SCAN": 38}, "Huang_Rhys_factor": {"HSE06": 37.0, "DD-r²SCAN": 38.0, "HISS": 39.0, "r²SCAN": 37.0}}, {"charge": -1, "net_spin_μB": 0, "structure_in_HSE06": "One O lies 0.92 Å from a 4-fold site of N, with 3 Al at 1.75 to 1.83 Å.", "relaxation_is_a_rough_one_from_an_extended_curve_in": "r²SCAN", "relaxation_energy_eV": {"HSE06": 1.3, "DD-r²SCAN": 1.44, "HISS": 1.53, "r²SCAN": 1.25}, "phonon_energy_meV": {"HSE06": 38, "DD-r²SCAN": 39, "HISS": 40, "r²SCAN": 38}, "Huang_Rhys_factor": {"HSE06": 31.0, "DD-r²SCAN": 33.0, "HISS": 35.0, "r²SCAN": 30.0}}], "electron_capture": {"reaction": "O_N(0) + e⁻ → O_N(-1)", "centre": "neutral", "energy_released_eV": {"HSE06": 0.64, "DD-r²SCAN": 1.02, "HISS": 1.04, "r²SCAN": 0.39}, "Marcus's_barrier_eV": {"HSE06": 0.1, "DD-r²SCAN": 0.04, "HISS": 0.04, "r²SCAN": 0.18}, "absorbed_light_that_frees_the_carrier_eV": {"HSE06": 2.15, "DD-r²SCAN": 2.58, "HISS": 2.63, "r²SCAN": 1.92}, "direct_multiphonon_cross_section_at_300_K_cm²": {"HSE06": 1.9e-16, "DD-r²SCAN": 1.3e-14, "HISS": 6.6e-15, "r²SCAN": 3.4e-18}, "its_range_among_the_hybrids_in_decades": 1.8, "in_HSE06": {"coupling_eV_per_u½Å": 0.11, "coupling_taken_at": "O_N(-1)", "Sommerfeld_factor_at_300_K": 1.0, "coefficient_at_300_K_cm³_per_s": 4.1e-09, "cross_section_cm²": {"150 K": 3.7e-18, "450 K": 9.6e-16}, "its_activation_energy_near_300_K_eV": 0.12}}, "hole_capture": {"reaction": "O_N(-1) + h⁺ → O_N(0)", "centre": "attractive", "energy_released_eV": {"HSE06": 4.95, "DD-r²SCAN": 5.62, "HISS": 5.58, "r²SCAN": 4.52}, "barrier_on_the_curves_eV": {"HSE06": "over 2.5", "DD-r²SCAN": "over 2.5", "HISS": "over 2.5", "r²SCAN": "over 2.5"}, "Marcus's_barrier_eV": {"HSE06": 2.24, "DD-r²SCAN": "over 2.5", "HISS": "over 2.5", "r²SCAN": 1.76}, "emitted_light_eV": {"HSE06": 3.45, "DD-r²SCAN": 4.06, "HISS": 3.99, "r²SCAN": 2.99}, "its_width_at_0_K_eV": {"HSE06": 0.56, "DD-r²SCAN": 0.57, "HISS": 0.57, "r²SCAN": 0.56}, "doubts_on_the_cross_section": "In HSE06 the capture releases over three times its relaxation energy, where one vibration gives far too little, and other routes usually take over. An attractive centre often captures much faster through its hydrogen-like states.", "direct_multiphonon_cross_section_at_300_K_cm²": {"HSE06": "under 1e-24", "DD-r²SCAN": "under 1e-24", "HISS": "under 1e-24", "r²SCAN": "under 1e-24"}, "in_HSE06": {"coupling_eV_per_u½Å": 0.0003, "coupling_taken_at": "O_N(0)", "Sommerfeld_factor_at_300_K": 16.0}}, "agreement_between_methods": {"the_level_lies": {"in the gap's upper half": "HSE06, DD-r²SCAN, HISS and r²SCAN"}, "the_lower_barrier_on_the_curves_is": {"the electron's": "HSE06, DD-r²SCAN, HISS and r²SCAN"}, "the_electron's_capture_is": {"not inverted": "HSE06, DD-r²SCAN, HISS and r²SCAN"}, "the_hole's_capture_is": {"inverted": "HSE06, DD-r²SCAN, HISS and r²SCAN"}, "range_of_λ_among_the_hybrids_as_percent_of_its_mean": 10}, "atoms_in_HSE06": {"orbital_that_takes_the_carrier": "By Löwdin's projections at x = 0.43 and one k-point, which can make like atoms differ, it has 28% on Al4 (mostly p), 12% on Al3 (mostly p), 12% on O1 (mostly p) and 6% on N2 (mostly p), and 7% on the half of the atoms that is furthest from the defect.", "bonds_and_near_distances_that_change_most_Å_from_0_to_-1": ["Al4–O1 2.034 → 2.831", "Al3–O1 2.029 → 1.834", "Al2–O1 1.864 → 1.745", "Al1–N1 1.859 → 1.943", "Al5–N4 1.900 → 1.977", "Al4–N3 1.885 → 1.949"], "columns": "atom | place at x = 0, in Å from the defect's middle | move to x = 1, in Å | moments at x = 0 and 1, in μB | Bader charges likewise", "nearest_atoms": ["O1 | 0.00 0.00 0.00 | 0.65 -0.21 -0.34 | 0.10 0.00 | -1.86 -1.83", "Al1 | 0.00 -1.70 0.73 | 0.01 0.16 0.00 | 0.01 0.00 | 2.49 2.45", "Al2 | 0.00 0.15 -1.86 | 0.09 -0.02 -0.10 | 0.01 0.00 | 2.50 2.50", "Al3 | 1.46 1.17 0.80 | 0.00 -0.13 -0.05 | 0.18 0.00 | 2.25 2.44", "Al4 | -1.46 1.17 0.80 | -0.06 -0.08 0.13 | 0.18 0.00 | 2.25 1.30", "N1 | 1.56 -2.52 0.15 | 0.01 -0.04 0.04 | 0.00 0.00 | -2.48 -2.47", "Al5 | 0.00 0.21 3.24 | -0.05 0.01 -0.11 | 0.03 0.00 | 2.48 2.47", "N2 | -1.58 1.09 2.70 | -0.10 0.08 0.14 | 0.05 0.00 | -2.51 -2.54", "N3 | -1.60 2.92 0.12 | 0.01 -0.04 0.06 | 0.06 0.00 | -2.53 -2.50", "N4 | 0.00 0.19 5.14 | -0.01 0.01 -0.03 | 0.00 0.00 | -2.48 -2.48"]}, "curves_in_HSE06": {"columns": "x | Q in u½Å | the cell's energy in eV above its own minimum, of O_N(0) | of O_N(-1). Brackets mark a point that the curve leaves out, as one charge's electrons are changing their state there or before it, and a dash one that wasn't obtained.", "points": ["-0.69 | -2.70 | 2.665 | (3.850)", "-0.55 | -2.16 | 1.454 | (2.679)", "-0.40 | -1.57 | 0.639 | (1.884)", "-0.28 | -1.08 | 0.265 | (1.503)", "0.00 | 0.00 | 0.000 | 1.104", "0.14 | 0.56 | 0.041 | 0.974", "0.29 | 1.11 | 0.135 | 0.811", "0.43 | 1.67 | 0.260 | 0.606", "0.57 | 2.23 | 0.418 | 0.385", "0.71 | 2.79 | 0.631 | 0.188", "0.86 | 3.34 | 0.921 | 0.051", "1.00 | 3.90 | 1.305 | 0.000", "1.24 | 4.84 | 2.191 | 0.165", "1.46 | 5.68 | 3.250 | 0.614", "1.68 | 6.54 | 4.622 | 1.405", "1.91 | 7.46 | 6.347 | 2.595"]}, "host_crystal": {"primitive_cell_Å": ["3.1071 0.0000 0.0000", "-1.5536 2.6908 0.0000", "0.0000 0.0000 4.9789"], "supercell_matrix": [[-4, 0, 0], [1, -2, 2], [2, 5, 0]], "nearest_image_Å": 12.4, "means_over_directions_in_r²SCAN": {"optical_permittivity": 4.24, "static_permittivity": 8.23, "mean_longitudinal_optical_phonon_meV": 113}, "masses_of_one_band_and_valley_in_HSE06": {"electron": {"density_of_states": 0.3, "harmonic_mean": 0.3}, "hole": {"density_of_states": 1.6, "harmonic_mean": 0.64}}}, "notes_on_the_results": {"notes_with_values_in_HSE06_unless_they_name_another_method": ["O_N(0) is never the lowest charge (a negative U), by at least 0.18 eV: +1 and -1 are equal at 5.13 eV from the valence band's edge.", "In HSE06, DD-r²SCAN, HISS and r²SCAN an atom moves by over 0.6 Å, so one straight vibration describes the change only roughly."]}, "run_times": ["HSE06 relaxation and search for lower electronic states in our DFT code, 3 runs (160 atoms): 20 to 28 s each on one H200.", "HSE06 in our DFT code: both charges' relaxations, the points of both curves, and the searches for lower electronic states (160 atoms): 155 s on one H100.", "HSE06 relaxation of the perfect supercell, and band edges in the primitive cell, in our DFT code (160 atoms): 10 s on one H200.", "HSE06 electron–phonon couplings with the band edges in our DFT code (160 atoms): 106 s on one H100.", "DD-r²SCAN in our DFT code: both charges' relaxations, the points of both curves, and the searches for lower electronic states (160 atoms): 175 s on one H100.", "DD-r²SCAN relaxation of the perfect supercell, and band edges in the primitive cell, in our DFT code (160 atoms): 15 s on one H200.", "HISS in our DFT code: both charges' relaxations, the points of both curves, and the searches for lower electronic states (160 atoms): 204 s on one H100.", "HISS relaxation of the perfect supercell, and band edges in the primitive cell, in our DFT code (160 atoms): 26 s on one H200.", "r²SCAN in our DFT code: both charges' relaxations, the points of both curves, and the searches for lower electronic states (160 atoms): 547 s on 32 vCPUs (Intel Xeon 6975P-C).", "r²SCAN relaxation of the perfect supercell, and band edges in the primitive cell, in our DFT code (160 atoms): 20 s on one H200."]}